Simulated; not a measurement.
{"formula": "LiAg2Ge", "space_group": "Fm-3m", "property": "relaxed structure and formation energy", "method": {"name": "r²SCAN", "program": "dft", "known_error": "On alloys and other crystals with few anions or none in our tests, it missed measured formation enthalpies by 0.05 eV per atom and volumes by 1.5% on average. Its competing phases and elements may have used one too. Put on one zero, their energies agreed within 0.13 meV per atom in nine of ten, but about one magnetic run in fifty ended in another state."}, "notes": ["A learned potential took the relaxation's first steps, and DFT finished it. No distortion of lower symmetry was looked for, except any that an order of spins or orbitals brings, so the crystal may be unstable against one.", "The hull is built from a list of measured and predicted phases of these elements, in the same method. Most of those were relaxed by a learned potential and then loosely by DFT, which in a few left the potential's cell as it was.", "In our tests the cohesive energies of 22 transition metals missed by 0.4 eV per atom on average, and a compound carries its elements' errors in proportion.", "The states at the Fermi level are averaged over about 0.1 eV.", "The formation energy is relative to bcc Li, fcc Ag and diamond Ge.", "Our list of phases has no other structure of this formula, so none was compared."], "values": {"formation_energy_eV_per_atom": -0.114, "energy_above_hull_meV_per_atom": 48, "cohesive_energy_eV_per_atom": 2.91, "band_gap_eV": 0.0, "states_at_fermi_level_per_eV_per_atom": 0.24, "unenhanced_sommerfeld_coefficient_mJ_per_K2_per_mol_of_atoms": 0.57, "density_g_per_cm3": 7.62, "volume_Å3_per_atom": 16.09, "magnetic_order": "none", "dimensions_of_bonding": 3, "is_polar": false, "nearest_neighbours_Å": {"Ag–Ge": 2.75, "Li–Ag": 2.75}, "neighbours": {"Li": "8 Ag at 2.75 Å and 6 Ge at 3.18 Å", "Ag": "4 Ge at 2.75 Å, 4 Li at 2.75 Å and 6 Ag at 3.18 Å", "Ge": "8 Ag at 2.75 Å and 6 Li at 3.18 Å"}, "lowest_mixture_of_other_formulas": [{"formula": "Li2AgGe", "space_group": "R-3m", "share_of_atoms": 0.5, "formation_energy_eV_per_atom": -0.323}, {"formula": "Ag", "share_of_atoms": 0.375}, {"formula": "Ge", "share_of_atoms": 0.125}], "energy_above_that_mixture_meV_per_atom": 48}, "measured": ["Measured at an unlisted temperature: a = 6.326 Å (Polish Journal of Chemistry 71, 712, 1997; COD 1509809). The relaxed volume is 1.7% larger.", "Measured: volume 15.82 Å³/atom (diffraction)."], "structure": {"cell": {"a": 6.361}, "sites": [["Li", "4a", 0, 0, 0], ["Ag", "8c", 0.25, 0.25, 0.25], ["Ge", "4b", 0.5, 0.5, 0.5]], "relaxed_in": "r²SCAN", "before_relaxation": {"source": "a measured one from the Crystallography Open Database", "space_group": "Fm-3m", "cell": {"a": 6.326}, "sites": [["Li", "4a", 0, 0, 0], ["Ag", "8c", 0.25, 0.25, 0.25], ["Ge", "4b", 0.5, 0.5, 0.5]]}}, "notes_on_the_results": {"notes": ["The relaxed crystal is itself among the listed phases, one from the Materials Project, and the Materials Project or the COD lists a sample in its space group.", "No lower state came from starting with parallel spins."]}, "run_times": {"relaxation_and_ground_state": ["r²SCAN single point, 4 runs (4 atoms): from 5 s (8×8×8 k-mesh, light settings) to 6 s (8×8×8 k-mesh, spin-polarised, light settings) on 4 vCPUs (AMD EPYC), summing to 23 s.", "r²SCAN relaxation, 2 runs (4 atoms): 5 s (8×8×8 k-mesh, 2 steps) and 13 s (15×15×15 k-mesh, 5 steps) on 4 vCPUs (AMD EPYC).", "r²SCAN single point with band energies (4 atoms, 9×9×9 k-mesh, bands at 132 k-points): 8 s on 4 vCPUs (AMD EPYC).", "Together these used 3.3 vCPU-minutes."]}}